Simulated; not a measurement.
{"material": "amorphous Al₀.₅Zr₀.₅O₁.₅N₀.₁₇ on 4H-SiC", "family": "amorphous insulators on GaN and silicon carbide", "design": {"channel": "4H-SiC", "host": "Zr", "guest": "Al", "share": 0.5, "nitrogen": 0.1}, "what": "one periodic stack of amorphous Al₀.₅Zr₀.₅O₁.₅N₀.₁₇ and 4H-SiC(0001), with two interfaces", "formula": "Al20Zr20C120H24N8O70Si120", "method": "Quenched from the melt with the learned potential PET-MAD, and partly relaxed in r²SCAN with the channel's inner planes held. The barriers use this stack's line-up, HSE06 edges for the channel, and dielectric-dependent PBE0 edges for the vibrating glass. The channel is two mirrored halves, whose backs are capped with hydrogen and face each other across a gap.", "check_against_measurements": {"summary": "Barriers for holes were compared with 18 photoemission values from three groups, mostly of simple oxides on GaN. A change of insulator within one group's values was 0.63 eV off, against 1.03 eV for predicting no change, but among the metal oxides alone it was hardly better than predicting no change. Barriers for electrons failed the same check (1.6 eV off, no better than no change), and oxynitrides, the interface's own dipole and the other properties are unchecked.", "properties": {"barrier for holes": {"bar": "missed, with an error in a change of 0.63 eV, where 0.5 was allowed and predicting no change gives 1.03", "least_change_taken_as_resolved": "0.65 eV"}}, "failed": {"barrier for electrons": "an error in a change of 1.63 eV, against a bar of 0.50 and 1.60 for predicting no change"}}, "known_limit": "Against 12 measured cases on GaN and SiC, ten of this method's conduction edges were within about 0.8 eV, as often high as low. MgO's was about 3 eV too low, and that of an oxide of Al and Ti 1.5 eV too high. So a change in the barrier for electrons between insulators was no better than predicting none.", "caveats": ["By our own rule, a cell is partly crystallised if its cations' strongest Bragg peak is over half a perfect crystal's. Glassy ones have 0.15 to 0.4 of it, and some lie between.", "The hybrid's gaps of these glasses can miss those of real films by about 2 eV either way. Silica's is 9.9 eV against a measured 8.9 (Afanas'ev and Stesmans, 2000), and MgO's barriers on GaN are 2.3 eV for holes and 0.1 for electrons, against a measured 1.2 and 2.8 (Supardan and colleagues, 2019)."], "against_photoemission": "This very pair wasn't compared. In the check's Al₂O₃ on 4H-SiC, the insulator's conduction edge over the channel's valence edge is 0.82 eV below one group's measured value, and the barrier for holes is 0.71 eV above one group's measured value. In the check's Al₂Hf₂O₇ on 4H-SiC, the insulator's conduction edge over the channel's valence edge is 0.24 eV below one group's measured value, and the barrier for holes is 1.01 eV above one group's measured value. Nitrogen moves the valence edge, and this design may miss by another amount.", "quench_ps": 13.8, "partly_crystallised": false, "strongest_bragg_peak_of_the_cations": 0.246, "barriers_ev": {"electrons": 0.68, "holes": 1.548}, "r2scan_gap_at_one_k_point_ev": 2.385, "largest_force_left_ev_angstrom": 0.149, "structure_from_learned_potential": {"lattice_angstrom": [[9.228, 5.328, 0.0], [-9.228, 5.328, 0.0], [0.0, 0.0, 45.088]], "sites_fractional": [["Si", 0.0025, 0.5035, 0.6084], ["Si", 0.1646, 0.8359, 0.6079], ["Si", 1.0, 0.0035, 0.6082], ["Si", 0.1735, 0.3405, 0.6102], ["Si", 0.3319, 0.6706, 0.6075], ["Si", 0.3346, 0.1694, 0.6086], ["Si", 0.5028, 0.5055, 0.6094], ["Si", 0.67, 0.8403, 0.608], ["Si", 0.501, 0.0035, 0.6064], ["Si", 0.6668, 0.3381, 0.6083], ["Si", 0.8323, 0.6682, 0.6094], ["Si", 0.8348, 0.1727, 0.6069], ["C", 0.1666, 0.6704, 0.5937], ["C", 0.3327, 0.002, 0.594], ["C", 0.1691, 0.1712, 0.5952], ["C", 0.3368, 0.5055, 0.5946], ["C", 0.5011, 0.8364, 0.5941], ["C", 0.5006, 0.3375, 0.5945], ["C", 0.6681, 0.6712, 0.595], ["C", 0.8344, 0.0045, 0.5934], ["C", 0.6666, 0.1719, 0.5937], ["C", 0.8339, 0.5021, 0.5949], ["C", 0.9983, 0.8346, 0.5944], ["C", 0.0052, 0.3382, 0.5947], ["Si", 0.1665, 0.6672, 0.552], ["Si", 0.3328, 0.0002, 0.552], ["Si", 0.1672, 0.1678, 0.5527], ["Si", 0.3339, 0.5006, 0.5525], ["Si", 0.5002, 0.8336, 0.5519], ["Si", 0.4999, 0.3341, 0.5523], ["Si", 0.6669, 0.6674, 0.5525], ["Si", 0.8335, 0.0005, 0.5519], ["Si", 0.6665, 0.1679, 0.5518], ["Si", 0.8333, 0.5002, 0.5524], ["Si", 0.9993, 0.8331, 0.5523], ["Si", 0.0016, 0.3343, 0.5525], ["C", 0.1667, 0.5, 0.5381], ["C", 0.3333, 0.8333, 0.5381], ["C", 0.1667, 1.0, 0.5381], ["C", 0.3333, 0.3333, 0.5381], ["C", 0.5, 0.6667, 0.5381], ["C", 0.5, 0.1667, 0.5381], ["C", 0.6667, 0.5, 0.5381], ["C", 0.8333, 0.8333, 0.5381], ["C", 0.6667, 1.0, 0.5381], ["C", 0.8333, 0.3333, 0.5381], ["C", 0.0, 0.6667, 0.5381], ["C", 0.0, 0.1667, 0.5381], ["Si", 0.1667, 0.5, 0.4961], ["Si", 0.3333, 0.8333, 0.4961], ["Si", 0.1667, 1.0, 0.4961], ["Si", 0.3333, 0.3333, 0.4961], ["Si", 0.5, 0.6667, 0.4961], ["Si", 0.5, 0.1667, 0.4961], ["Si", 0.6667, 0.5, 0.4961], ["Si", 0.8333, 0.8333, 0.4961], ["Si", 0.6667, 1.0, 0.4961], ["Si", 0.8333, 0.3333, 0.4961], ["Si", 0.0, 0.6667, 0.4961], ["Si", 0.0, 0.1667, 0.4961], ["C", 0.1667, 0.6667, 0.4821], ["C", 0.3333, 0.0, 0.4821], ["C", 0.1667, 0.1667, 0.4821], ["C", 0.3333, 0.5, 0.4821], ["C", 0.5, 0.8333, 0.4821], ["C", 0.5, 0.3333, 0.4821], ["C", 0.6667, 0.6667, 0.4821], ["C", 0.8333, 0.0, 0.4821], ["C", 0.6667, 0.1667, 0.4821], ["C", 0.8333, 0.5, 0.4821], ["C", 0.0, 0.8333, 0.4821], ["C", 0.0, 0.3333, 0.4821], ["Si", 0.1667, 0.6667, 0.4402], ["Si", 0.3333, 0.0, 0.4402], ["Si", 0.1667, 0.1667, 0.4402], ["Si", 0.3333, 0.5, 0.4402], ["Si", 0.5, 0.8333, 0.4402], ["Si", 0.5, 0.3333, 0.4402], ["Si", 0.6667, 0.6667, 0.4402], ["Si", 0.8333, 0.0, 0.4402], ["Si", 0.6667, 0.1667, 0.4402], ["Si", 0.8333, 0.5, 0.4402], ["Si", 0.0, 0.8333, 0.4402], ["Si", 0.0, 0.3333, 0.4402], ["C", 1.0, 0.5, 0.4264], ["C", 0.1667, 0.8333, 0.4264], ["C", 0.0, 0.0, 0.4264], ["C", 0.1667, 0.3333, 0.4264], ["C", 0.3333, 0.6667, 0.4264], ["C", 0.3333, 0.1667, 0.4264], ["C", 0.5, 0.5, 0.4264], ["C", 0.6667, 0.8333, 0.4264], ["C", 0.5, 1.0, 0.4264], ["C", 0.6667, 0.3333, 0.4264], ["C", 0.8333, 0.6667, 0.4264], ["C", 0.8333, 0.1667, 0.4264], ["Si", 1.0, 0.5, 0.3844], ["Si", 0.1667, 0.8333, 0.3844], ["Si", 0.0, 0.0, 0.3844], ["Si", 0.1667, 0.3333, 0.3844], ["Si", 0.3333, 0.6667, 0.3844], ["Si", 0.3333, 0.1667, 0.3844], ["Si", 0.5, 0.5, 0.3844], ["Si", 0.6667, 0.8333, 0.3844], ["Si", 0.5, 1.0, 0.3844], ["Si", 0.6667, 0.3333, 0.3844], ["Si", 0.8333, 0.6667, 0.3844], ["Si", 0.8333, 0.1667, 0.3844], ["C", 0.1667, 0.6667, 0.3704], ["C", 0.3333, 0.0, 0.3704], ["C", 0.1667, 0.1667, 0.3704], ["C", 0.3333, 0.5, 0.3704], ["C", 0.5, 0.8333, 0.3704], ["C", 0.5, 0.3333, 0.3704], ["C", 0.6667, 0.6667, 0.3704], ["C", 0.8333, 0.0, 0.3704], ["C", 0.6667, 0.1667, 0.3704], ["C", 0.8333, 0.5, 0.3704], ["C", 0.0, 0.8333, 0.3704], ["C", 0.0, 0.3333, 0.3704], ["H", 0.1667, 0.6667, 0.3467], ["H", 0.3333, 0.0, 0.3467], ["H", 0.1667, 0.1667, 0.3467], ["H", 0.3333, 0.5, 0.3467], ["H", 0.5, 0.8333, 0.3467], ["H", 0.5, 0.3333, 0.3467], ["H", 0.6667, 0.6667, 0.3467], ["H", 0.8333, 0.0, 0.3467], ["H", 0.6667, 0.1667, 0.3467], ["H", 0.8333, 0.5, 0.3467], ["H", 0.0, 0.8333, 0.3467], ["H", 0.0, 0.3333, 0.3467], ["Si", 0.9984, 0.5014, 0.9985], ["Si", 0.1703, 0.8361, 0.0005], ["Si", 0.0037, 0.0017, 0.0], ["Si", 0.1703, 0.3403, 0.9974], ["Si", 0.3313, 0.6707, 0.0011], ["Si", 0.3409, 0.169, 0.9999], ["Si", 0.5005, 0.5076, 0.9993], ["Si", 0.6655, 0.8387, 0.0005], ["Si", 0.5011, 0.0015, 0.0016], ["Si", 0.6683, 0.3389, 0.9995], ["Si", 0.8313, 0.6706, 0.0001], ["Si", 0.837, 0.1712, 0.0001], ["C", 0.1644, 0.6675, 0.0139], ["C", 0.3343, 0.0005, 0.0152], ["C", 0.1705, 0.1716, 0.0119], ["C", 0.333, 0.5037, 0.0135], ["C", 0.499, 0.8346, 0.015], ["C", 0.5024, 0.3402, 0.0134], ["C", 0.6667, 0.6715, 0.0141], ["C", 0.8362, 0.0033, 0.014], ["C", 0.6684, 0.1705, 0.0133], ["C", 0.8347, 0.5045, 0.0137], ["C", 0.0024, 0.8351, 0.0134], ["C", 0.0031, 0.3376, 0.013], ["Si", 0.1659, 0.6666, 0.0559], ["Si", 0.3332, 0.9998, 0.0564], ["Si", 0.1673, 0.168, 0.055], ["Si", 0.333, 0.5002, 0.0556], ["Si", 0.4997, 0.8332, 0.0564], ["Si", 0.5006, 0.3349, 0.0554], ["Si", 0.6665, 0.6671, 0.0558], ["Si", 0.8339, 0.0005, 0.0558], ["Si", 0.6671, 0.1676, 0.0556], ["Si", 0.8337, 0.5008, 0.0556], ["Si", 0.0004, 0.8335, 0.0557], ["Si", 0.0009, 0.3343, 0.0553], ["C", 0.1667, 0.5, 0.0697], ["C", 0.3333, 0.8333, 0.0697], ["C", 0.1667, 1.0, 0.0697], ["C", 0.3333, 0.3333, 0.0697], ["C", 0.5, 0.6667, 0.0697], ["C", 0.5, 0.1667, 0.0697], ["C", 0.6667, 0.5, 0.0697], ["C", 0.8333, 0.8333, 0.0697], ["C", 0.6667, 1.0, 0.0697], ["C", 0.8333, 0.3333, 0.0697], ["C", 0.0, 0.6667, 0.0697], ["C", 0.0, 0.1667, 0.0697], ["Si", 0.1667, 0.5, 0.1117], ["Si", 0.3333, 0.8333, 0.1117], ["Si", 0.1667, 1.0, 0.1117], ["Si", 0.3333, 0.3333, 0.1117], ["Si", 0.5, 0.6667, 0.1117], ["Si", 0.5, 0.1667, 0.1117], ["Si", 0.6667, 0.5, 0.1117], ["Si", 0.8333, 0.8333, 0.1117], ["Si", 0.6667, 1.0, 0.1117], ["Si", 0.8333, 0.3333, 0.1117], ["Si", 0.0, 0.6667, 0.1117], ["Si", 0.0, 0.1667, 0.1117], ["C", 0.1667, 0.6667, 0.1257], ["C", 0.3333, 0.0, 0.1257], ["C", 0.1667, 0.1667, 0.1257], ["C", 0.3333, 0.5, 0.1257], ["C", 0.5, 0.8333, 0.1257], ["C", 0.5, 0.3333, 0.1257], ["C", 0.6667, 0.6667, 0.1257], ["C", 0.8333, 0.0, 0.1257], ["C", 0.6667, 0.1667, 0.1257], ["C", 0.8333, 0.5, 0.1257], ["C", 0.0, 0.8333, 0.1257], ["C", 0.0, 0.3333, 0.1257], ["Si", 0.1667, 0.6667, 0.1675], ["Si", 0.3333, 0.0, 0.1675], ["Si", 0.1667, 0.1667, 0.1675], ["Si", 0.3333, 0.5, 0.1675], ["Si", 0.5, 0.8333, 0.1675], ["Si", 0.5, 0.3333, 0.1675], ["Si", 0.6667, 0.6667, 0.1675], ["Si", 0.8333, 0.0, 0.1675], ["Si", 0.6667, 0.1667, 0.1675], ["Si", 0.8333, 0.5, 0.1675], ["Si", 0.0, 0.8333, 0.1675], ["Si", 0.0, 0.3333, 0.1675], ["C", 1.0, 0.5, 0.1814], ["C", 0.1667, 0.8333, 0.1814], ["C", 0.0, 0.0, 0.1814], ["C", 0.1667, 0.3333, 0.1814], ["C", 0.3333, 0.6667, 0.1814], ["C", 0.3333, 0.1667, 0.1814], ["C", 0.5, 0.5, 0.1814], ["C", 0.6667, 0.8333, 0.1814], ["C", 0.5, 1.0, 0.1814], ["C", 0.6667, 0.3333, 0.1814], ["C", 0.8333, 0.6667, 0.1814], ["C", 0.8333, 0.1667, 0.1814], ["Si", 1.0, 0.5, 0.2234], ["Si", 0.1667, 0.8333, 0.2234], ["Si", 0.0, 0.0, 0.2234], ["Si", 0.1667, 0.3333, 0.2234], ["Si", 0.3333, 0.6667, 0.2234], ["Si", 0.3333, 0.1667, 0.2234], ["Si", 0.5, 0.5, 0.2234], ["Si", 0.6667, 0.8333, 0.2234], ["Si", 0.5, 1.0, 0.2234], ["Si", 0.6667, 0.3333, 0.2234], ["Si", 0.8333, 0.6667, 0.2234], ["Si", 0.8333, 0.1667, 0.2234], ["C", 0.1667, 0.6667, 0.2374], ["C", 0.3333, 0.0, 0.2374], ["C", 0.1667, 0.1667, 0.2374], ["C", 0.3333, 0.5, 0.2374], ["C", 0.5, 0.8333, 0.2374], ["C", 0.5, 0.3333, 0.2374], ["C", 0.6667, 0.6667, 0.2374], ["C", 0.8333, 0.0, 0.2374], ["C", 0.6667, 0.1667, 0.2374], ["C", 0.8333, 0.5, 0.2374], ["C", 0.0, 0.8333, 0.2374], ["C", 0.0, 0.3333, 0.2374], ["H", 0.1667, 0.6667, 0.2611], ["H", 0.3333, 0.0, 0.2611], ["H", 0.1667, 0.1667, 0.2611], ["H", 0.3333, 0.5, 0.2611], ["H", 0.5, 0.8333, 0.2611], ["H", 0.5, 0.3333, 0.2611], ["H", 0.6667, 0.6667, 0.2611], ["H", 0.8333, 0.0, 0.2611], ["H", 0.6667, 0.1667, 0.2611], ["H", 0.8333, 0.5, 0.2611], ["H", 0.0, 0.8333, 0.2611], ["H", 0.0, 0.3333, 0.2611], ["O", 0.8296, 0.1755, 0.6425], ["Zr", 0.5996, 0.4143, 0.7504], ["O", 0.0269, 0.1138, 0.814], ["O", 0.2018, 0.3609, 0.6462], ["O", 0.5307, 0.3063, 0.878], ["N", 0.4619, 0.8092, 0.8608], ["O", 0.6667, 0.987, 0.6973], ["Al", 0.3481, 0.0027, 0.9453], ["O", 0.9977, 0.7279, 0.6939], ["Zr", 0.8511, 0.0431, 0.6704], ["N", 0.6754, 0.2711, 0.756], ["N", 0.6599, 0.85, 0.9622], ["Al", 0.8388, 0.9977, 0.9475], ["O", 0.2614, 0.0733, 0.7017], ["N", 0.9985, 0.5057, 0.9599], ["N", 0.3302, 0.8435, 0.6934], ["O", 0.3867, 0.8861, 0.9181], ["Al", 0.66, 0.6937, 0.9386], ["O", 0.7652, 0.5911, 0.732], ["Zr", 0.0267, 0.8879, 0.9211], ["Zr", 0.3519, 0.4381, 0.6792], ["O", 0.2363, 0.3756, 0.7993], ["O", 0.6275, 0.1003, 0.8816], ["Al", 0.3413, 0.4987, 0.9361], ["O", 0.3406, 0.8986, 0.8006], ["Al", 0.9344, 0.0833, 0.8829], ["Zr", 0.8175, 0.504, 0.9354], ["O", 0.9574, 0.5518, 0.7802], ["Zr", 0.0762, 0.3141, 0.8349], ["O", 0.0279, 0.7009, 0.9176], ["O", 0.388, 0.8854, 0.7463], ["Al", 0.3252, 0.7046, 0.7268], ["O", 0.5411, 0.149, 0.6978], ["O", 0.3248, 0.6828, 0.9636], ["O", 0.5255, 0.4119, 0.701], ["O", 0.4558, 0.6509, 0.8151], ["O", 0.3491, 0.0256, 0.862], ["O", 0.4052, 0.6357, 0.6988], ["O", 0.9322, 0.2244, 0.6979], ["O", 0.8156, 0.9871, 0.8545], ["Zr", 0.0844, 0.9424, 0.6782], ["Zr", 0.9802, 0.6475, 0.7393], ["Al", 0.6604, 0.5722, 0.827], ["O", 0.6822, 0.3541, 0.9636], ["O", 0.5037, 0.0119, 0.6435], ["O", 0.547, 0.5626, 0.8585], ["Zr", 0.2886, 0.1763, 0.8821], ["O", 0.5785, 0.1812, 0.8227], ["Al", 0.262, 0.9616, 0.7725], ["O", 0.7749, 0.5013, 0.8391], ["O", 0.8503, 0.167, 0.9638], ["O", 0.3484, 0.1642, 0.6452], ["O", 0.9417, 0.1249, 0.9199], ["O", 0.8177, 0.6503, 0.6456], ["Al", 0.1831, 0.1926, 0.7902], ["Zr", 0.7493, 0.1852, 0.7864], ["O", 0.7695, 0.764, 0.824], ["O", 0.1565, 0.8352, 0.6448], ["Zr", 0.6359, 0.8593, 0.8309], ["Al", 0.501, 0.1645, 0.6605], ["O", 0.9965, 0.2722, 0.8764], ["Al", 0.3829, 0.0107, 0.7169], ["O", 0.3637, 0.1526, 0.9654], ["O", 0.6511, 0.3319, 0.6462], ["O", 0.1865, 0.8392, 0.9628], ["O", 0.5775, 0.5069, 0.7919], ["O", 0.3903, 0.3745, 0.7544], ["O", 0.3639, 0.383, 0.9087], ["Al", 0.1554, 0.6617, 0.9399], ["O", 0.3691, 0.1139, 0.7494], ["Zr", 0.696, 0.2782, 0.8599], ["O", 0.1218, 0.1412, 0.7543], ["Zr", 0.9958, 0.3386, 0.9258], ["O", 0.5088, 0.506, 0.6461], ["N", 0.0562, 0.0037, 0.8779], ["O", 0.2074, 0.2928, 0.7081], ["Zr", 0.4948, 0.8383, 0.6728], ["N", 0.9948, 0.0023, 0.6457], ["O", 0.4891, 0.9829, 0.9652], ["Al", 0.2826, 0.2077, 0.7312], ["O", 0.098, 0.8366, 0.7569], ["O", 0.0413, 0.7768, 0.8303], ["O", 0.6785, 0.5614, 0.9152], ["O", 0.2574, 0.0823, 0.8039], ["O", 0.6694, 0.8566, 0.6448], ["Zr", 0.7525, 0.2165, 0.7159], ["O", 0.9648, 0.0018, 0.7048], ["Al", 0.3907, 0.0522, 0.8237], ["Zr", 0.976, 0.9215, 0.8354], ["O", 0.2453, 0.303, 0.8556], ["O", 0.1903, 0.5293, 0.9172], ["O", 0.8198, 0.8518, 0.9197], ["O", 0.3867, 0.6597, 0.762], ["O", 0.9926, 0.9879, 0.9633], ["Al", 0.0145, 0.1694, 0.7263], ["O", 0.0146, 0.5184, 0.6445], ["O", 0.4972, 0.5307, 0.9631], ["O", 0.1523, 0.5366, 0.8395], ["O", 0.8762, 0.3133, 0.8239], ["N", 0.6288, 0.9621, 0.7944], ["Zr", 0.1389, 0.6692, 0.6742], ["O", 0.8762, 0.1817, 0.7521], ["O", 0.8168, 0.6728, 0.9635], ["O", 0.327, 0.6825, 0.6442], ["O", 0.2455, 0.0396, 0.9182], ["O", 0.1837, 0.3641, 0.9606], ["O", 0.8451, 0.378, 0.9054], ["Al", 0.4471, 0.8379, 0.7795], ["Zr", 0.9817, 0.5728, 0.8222], ["Al", 0.4039, 0.5155, 0.7827], ["O", 0.1327, 0.602, 0.7206], ["Al", 0.4504, 0.9508, 0.8811], ["O", 0.4895, 0.6766, 0.9206], ["Zr", 0.3644, 0.6011, 0.8561], ["Al", 0.4856, 0.8227, 0.9431], ["O", 0.8205, 0.4182, 0.6998], ["Zr", 0.7254, 0.5123, 0.68], ["Al", 0.5368, 0.4659, 0.891]]}, "structure_after_r2scan": {"lattice_angstrom": [[9.228, 5.328, 0.0], [-9.228, 5.328, 0.0], [0.0, 0.0, 45.088]], "sites_fractional": [["Si", 0.9982, 0.4973, 0.6075], ["Si", 0.1616, 0.8295, 0.6082], ["Si", 0.9987, 0.9979, 0.6082], ["Si", 0.1701, 0.335, 0.6096], ["Si", 0.3281, 0.6646, 0.6066], ["Si", 0.334, 0.1666, 0.6088], ["Si", 0.4991, 0.5008, 0.6088], ["Si", 0.6672, 0.8344, 0.6072], ["Si", 0.4981, 0.9976, 0.6068], ["Si", 0.6645, 0.3326, 0.6081], ["Si", 0.8288, 0.6627, 0.6093], ["Si", 0.8325, 0.1675, 0.6068], ["C", 0.1633, 0.6655, 0.5934], ["C", 0.3302, 0.9976, 0.5945], ["C", 0.1674, 0.1667, 0.5951], ["C", 0.3333, 0.5005, 0.5941], ["C", 0.4983, 0.8316, 0.5939], ["C", 0.4992, 0.334, 0.5943], ["C", 0.6657, 0.6666, 0.5945], ["C", 0.833, 0.0001, 0.5934], ["C", 0.6642, 0.1665, 0.5938], ["C", 0.8309, 0.4976, 0.5946], ["C", 0.9963, 0.8296, 0.5944], ["C", 0.002, 0.333, 0.5944], ["Si", 0.1658, 0.6665, 0.5518], ["Si", 0.3323, 0.9995, 0.5523], ["Si", 0.167, 0.1669, 0.5527], ["Si", 0.3333, 0.4998, 0.5522], ["Si", 0.4997, 0.833, 0.5519], ["Si", 0.4998, 0.3335, 0.5523], ["Si", 0.6666, 0.6666, 0.5524], ["Si", 0.8335, 0.9998, 0.5519], ["Si", 0.6661, 0.1669, 0.5519], ["Si", 0.8326, 0.4995, 0.5523], ["Si", 0.999, 0.8322, 0.5524], ["Si", 0.001, 0.3333, 0.5523], ["C", 0.1667, 0.5, 0.5381], ["C", 0.3333, 0.8333, 0.5381], ["C", 0.1667, 1.0, 0.5381], ["C", 0.3333, 0.3333, 0.5381], ["C", 0.5, 0.6667, 0.5381], ["C", 0.5, 0.1667, 0.5381], ["C", 0.6667, 0.5, 0.5381], ["C", 0.8333, 0.8333, 0.5381], ["C", 0.6667, 1.0, 0.5381], ["C", 0.8333, 0.3333, 0.5381], ["C", 0.0, 0.6667, 0.5381], ["C", 0.0, 0.1667, 0.5381], ["Si", 0.1667, 0.5, 0.4961], ["Si", 0.3333, 0.8333, 0.4961], ["Si", 0.1667, 1.0, 0.4961], ["Si", 0.3333, 0.3333, 0.4961], ["Si", 0.5, 0.6667, 0.4961], ["Si", 0.5, 0.1667, 0.4961], ["Si", 0.6667, 0.5, 0.4961], ["Si", 0.8333, 0.8333, 0.4961], ["Si", 0.6667, 1.0, 0.4961], ["Si", 0.8333, 0.3333, 0.4961], ["Si", 0.0, 0.6667, 0.4961], ["Si", 0.0, 0.1667, 0.4961], ["C", 0.1667, 0.6667, 0.4821], ["C", 0.3333, 0.0, 0.4821], ["C", 0.1667, 0.1667, 0.4821], ["C", 0.3333, 0.5, 0.4821], ["C", 0.5, 0.8333, 0.4821], ["C", 0.5, 0.3333, 0.4821], ["C", 0.6667, 0.6667, 0.4821], ["C", 0.8333, 0.0, 0.4821], ["C", 0.6667, 0.1667, 0.4821], ["C", 0.8333, 0.5, 0.4821], ["C", 0.0, 0.8333, 0.4821], ["C", 0.0, 0.3333, 0.4821], ["Si", 0.1667, 0.6667, 0.4402], ["Si", 0.3333, 0.0, 0.4402], ["Si", 0.1667, 0.1667, 0.4402], ["Si", 0.3333, 0.5, 0.4402], ["Si", 0.5, 0.8333, 0.4402], ["Si", 0.5, 0.3333, 0.4402], ["Si", 0.6667, 0.6667, 0.4402], ["Si", 0.8333, 0.0, 0.4402], ["Si", 0.6667, 0.1667, 0.4402], ["Si", 0.8333, 0.5, 0.4402], ["Si", 0.0, 0.8333, 0.4402], ["Si", 0.0, 0.3333, 0.4402], ["C", 1.0, 0.5, 0.4264], ["C", 0.1667, 0.8333, 0.4264], ["C", 0.0, 0.0, 0.4264], ["C", 0.1667, 0.3333, 0.4264], ["C", 0.3333, 0.6667, 0.4264], ["C", 0.3333, 0.1667, 0.4264], ["C", 0.5, 0.5, 0.4264], ["C", 0.6667, 0.8333, 0.4264], ["C", 0.5, 1.0, 0.4264], ["C", 0.6667, 0.3333, 0.4264], ["C", 0.8333, 0.6667, 0.4264], ["C", 0.8333, 0.1667, 0.4264], ["Si", 1.0, 0.5, 0.3844], ["Si", 0.1667, 0.8333, 0.3844], ["Si", 0.0, 0.0, 0.3844], ["Si", 0.1667, 0.3333, 0.3844], ["Si", 0.3333, 0.6667, 0.3844], ["Si", 0.3333, 0.1667, 0.3844], ["Si", 0.5, 0.5, 0.3844], ["Si", 0.6667, 0.8333, 0.3844], ["Si", 0.5, 1.0, 0.3844], ["Si", 0.6667, 0.3333, 0.3844], ["Si", 0.8333, 0.6667, 0.3844], ["Si", 0.8333, 0.1667, 0.3844], ["C", 0.1667, 0.6667, 0.3704], ["C", 0.3333, 0.0, 0.3704], ["C", 0.1667, 0.1667, 0.3704], ["C", 0.3333, 0.5, 0.3704], ["C", 0.5, 0.8333, 0.3704], ["C", 0.5, 0.3333, 0.3704], ["C", 0.6667, 0.6667, 0.3704], ["C", 0.8333, 0.0, 0.3704], ["C", 0.6667, 0.1667, 0.3704], ["C", 0.8333, 0.5, 0.3704], ["C", 0.0, 0.8333, 0.3704], ["C", 0.0, 0.3333, 0.3704], ["H", 0.1667, 0.6667, 0.3467], ["H", 0.3333, 0.0, 0.3467], ["H", 0.1667, 0.1667, 0.3467], ["H", 0.3333, 0.5, 0.3467], ["H", 0.5, 0.8333, 0.3467], ["H", 0.5, 0.3333, 0.3467], ["H", 0.6667, 0.6667, 0.3467], ["H", 0.8333, 0.0, 0.3467], ["H", 0.6667, 0.1667, 0.3467], ["H", 0.8333, 0.5, 0.3467], ["H", 0.0, 0.8333, 0.3467], ["H", 0.0, 0.3333, 0.3467], ["Si", 0.9995, 0.5001, 0.9984], ["Si", 0.1679, 0.8325, 0.0009], ["Si", 0.0027, 0.9993, 0.9999], ["Si", 0.1712, 0.3365, 0.9983], ["Si", 0.3304, 0.6664, 0.0016], ["Si", 0.3402, 0.1656, 0.9997], ["Si", 0.5004, 0.5033, 0.9993], ["Si", 0.6654, 0.8358, 0.0002], ["Si", 0.5002, 0.9977, 0.0008], ["Si", 0.6683, 0.3364, 0.9991], ["Si", 0.8313, 0.6685, 0.9991], ["Si", 0.8374, 0.1684, 0.0008], ["C", 0.1644, 0.6654, 0.0142], ["C", 0.3342, 0.9977, 0.0149], ["C", 0.1703, 0.168, 0.0121], ["C", 0.3338, 0.5008, 0.0138], ["C", 0.499, 0.8324, 0.0147], ["C", 0.502, 0.3366, 0.0132], ["C", 0.6669, 0.6687, 0.0136], ["C", 0.8357, 0.0006, 0.0141], ["C", 0.6676, 0.1674, 0.0128], ["C", 0.8346, 0.5027, 0.0132], ["C", 0.0007, 0.8326, 0.0133], ["C", 0.0034, 0.3355, 0.0132], ["Si", 0.1657, 0.6661, 0.056], ["Si", 0.3334, 0.9993, 0.0562], ["Si", 0.1672, 0.1672, 0.0551], ["Si", 0.3332, 0.4997, 0.0558], ["Si", 0.4997, 0.833, 0.0562], ["Si", 0.5005, 0.3342, 0.0554], ["Si", 0.6666, 0.6667, 0.0556], ["Si", 0.8338, 0.9999, 0.0559], ["Si", 0.6666, 0.1668, 0.0555], ["Si", 0.8336, 0.5007, 0.0553], ["Si", 0.9999, 0.8328, 0.0557], ["Si", 0.001, 0.3341, 0.0554], ["C", 0.1667, 0.5, 0.0697], ["C", 0.3333, 0.8333, 0.0697], ["C", 0.1667, 1.0, 0.0697], ["C", 0.3333, 0.3333, 0.0697], ["C", 0.5, 0.6667, 0.0697], ["C", 0.5, 0.1667, 0.0697], ["C", 0.6667, 0.5, 0.0697], ["C", 0.8333, 0.8333, 0.0697], ["C", 0.6667, 1.0, 0.0697], ["C", 0.8333, 0.3333, 0.0697], ["C", 0.0, 0.6667, 0.0697], ["C", 0.0, 0.1667, 0.0697], ["Si", 0.1667, 0.5, 0.1117], ["Si", 0.3333, 0.8333, 0.1117], ["Si", 0.1667, 1.0, 0.1117], ["Si", 0.3333, 0.3333, 0.1117], ["Si", 0.5, 0.6667, 0.1117], ["Si", 0.5, 0.1667, 0.1117], ["Si", 0.6667, 0.5, 0.1117], ["Si", 0.8333, 0.8333, 0.1117], ["Si", 0.6667, 1.0, 0.1117], ["Si", 0.8333, 0.3333, 0.1117], ["Si", 0.0, 0.6667, 0.1117], ["Si", 0.0, 0.1667, 0.1117], ["C", 0.1667, 0.6667, 0.1257], ["C", 0.3333, 0.0, 0.1257], ["C", 0.1667, 0.1667, 0.1257], ["C", 0.3333, 0.5, 0.1257], ["C", 0.5, 0.8333, 0.1257], ["C", 0.5, 0.3333, 0.1257], ["C", 0.6667, 0.6667, 0.1257], ["C", 0.8333, 0.0, 0.1257], ["C", 0.6667, 0.1667, 0.1257], ["C", 0.8333, 0.5, 0.1257], ["C", 0.0, 0.8333, 0.1257], ["C", 0.0, 0.3333, 0.1257], ["Si", 0.1667, 0.6667, 0.1675], ["Si", 0.3333, 0.0, 0.1675], ["Si", 0.1667, 0.1667, 0.1675], ["Si", 0.3333, 0.5, 0.1675], ["Si", 0.5, 0.8333, 0.1675], ["Si", 0.5, 0.3333, 0.1675], ["Si", 0.6667, 0.6667, 0.1675], ["Si", 0.8333, 0.0, 0.1675], ["Si", 0.6667, 0.1667, 0.1675], ["Si", 0.8333, 0.5, 0.1675], ["Si", 0.0, 0.8333, 0.1675], ["Si", 0.0, 0.3333, 0.1675], ["C", 1.0, 0.5, 0.1814], ["C", 0.1667, 0.8333, 0.1814], ["C", 0.0, 0.0, 0.1814], ["C", 0.1667, 0.3333, 0.1814], ["C", 0.3333, 0.6667, 0.1814], ["C", 0.3333, 0.1667, 0.1814], ["C", 0.5, 0.5, 0.1814], ["C", 0.6667, 0.8333, 0.1814], ["C", 0.5, 1.0, 0.1814], ["C", 0.6667, 0.3333, 0.1814], ["C", 0.8333, 0.6667, 0.1814], ["C", 0.8333, 0.1667, 0.1814], ["Si", 1.0, 0.5, 0.2234], ["Si", 0.1667, 0.8333, 0.2234], ["Si", 0.0, 0.0, 0.2234], ["Si", 0.1667, 0.3333, 0.2234], ["Si", 0.3333, 0.6667, 0.2234], ["Si", 0.3333, 0.1667, 0.2234], ["Si", 0.5, 0.5, 0.2234], ["Si", 0.6667, 0.8333, 0.2234], ["Si", 0.5, 1.0, 0.2234], ["Si", 0.6667, 0.3333, 0.2234], ["Si", 0.8333, 0.6667, 0.2234], ["Si", 0.8333, 0.1667, 0.2234], ["C", 0.1667, 0.6667, 0.2374], ["C", 0.3333, 0.0, 0.2374], ["C", 0.1667, 0.1667, 0.2374], ["C", 0.3333, 0.5, 0.2374], ["C", 0.5, 0.8333, 0.2374], ["C", 0.5, 0.3333, 0.2374], ["C", 0.6667, 0.6667, 0.2374], ["C", 0.8333, 0.0, 0.2374], ["C", 0.6667, 0.1667, 0.2374], ["C", 0.8333, 0.5, 0.2374], ["C", 0.0, 0.8333, 0.2374], ["C", 0.0, 0.3333, 0.2374], ["H", 0.1667, 0.6667, 0.2611], ["H", 0.3333, 0.0, 0.2611], ["H", 0.1667, 0.1667, 0.2611], ["H", 0.3333, 0.5, 0.2611], ["H", 0.5, 0.8333, 0.2611], ["H", 0.5, 0.3333, 0.2611], ["H", 0.6667, 0.6667, 0.2611], ["H", 0.8333, 0.0, 0.2611], ["H", 0.6667, 0.1667, 0.2611], ["H", 0.8333, 0.5, 0.2611], ["H", 0.0, 0.8333, 0.2611], ["H", 0.0, 0.3333, 0.2611], ["O", 0.8278, 0.1661, 0.6426], ["Zr", 0.5847, 0.3715, 0.7489], ["O", 0.0089, 0.0484, 0.8153], ["O", 0.1945, 0.3498, 0.6457], ["O", 0.5196, 0.2622, 0.8816], ["N", 0.4242, 0.7444, 0.8607], ["O", 0.6566, 0.9649, 0.6964], ["Al", 0.3389, 0.9911, 0.9466], ["O", 0.9775, 0.6877, 0.6931], ["Zr", 0.8446, 0.0271, 0.6689], ["N", 0.6612, 0.2277, 0.7562], ["N", 0.6611, 0.8461, 0.9619], ["Al", 0.8389, 0.998, 0.947], ["O", 0.2414, 0.0319, 0.7005], ["N", 0.0034, 0.5039, 0.9599], ["N", 0.324, 0.8138, 0.6938], ["O", 0.3424, 0.8314, 0.9199], ["Al", 0.6583, 0.6851, 0.9381], ["O", 0.755, 0.5543, 0.7335], ["Zr", 0.0205, 0.8708, 0.923], ["Zr", 0.3443, 0.4048, 0.6783], ["O", 0.2155, 0.3146, 0.7994], ["O", 0.5849, 0.035, 0.8886], ["Al", 0.3447, 0.4868, 0.9355], ["O", 0.3255, 0.8507, 0.801], ["Al", 0.883, 0.0122, 0.8854], ["Zr", 0.8195, 0.4937, 0.9341], ["O", 0.9524, 0.5288, 0.7802], ["Zr", 0.0364, 0.248, 0.8337], ["O", 0.0238, 0.6865, 0.9172], ["O", 0.3767, 0.8504, 0.7473], ["Al", 0.3143, 0.6703, 0.7262], ["O", 0.5297, 0.1261, 0.6978], ["O", 0.3234, 0.673, 0.9646], ["O", 0.5279, 0.3909, 0.6982], ["O", 0.4244, 0.5893, 0.8141], ["O", 0.323, 0.9775, 0.8626], ["O", 0.392, 0.6041, 0.6972], ["O", 0.9243, 0.1973, 0.6989], ["O", 0.7758, 0.882, 0.8587], ["Zr", 0.0593, 0.9056, 0.6781], ["Zr", 0.9715, 0.6156, 0.7395], ["Al", 0.6421, 0.5087, 0.8259], ["O", 0.6837, 0.3509, 0.9631], ["O", 0.4981, 0.0006, 0.6438], ["O", 0.5277, 0.505, 0.8565], ["Zr", 0.2692, 0.1396, 0.8818], ["O", 0.5682, 0.1189, 0.8277], ["Al", 0.2638, 0.9227, 0.7711], ["O", 0.753, 0.4354, 0.8391], ["O", 0.8539, 0.164, 0.9644], ["O", 0.3534, 0.1683, 0.6454], ["O", 0.9376, 0.1249, 0.9176], ["O", 0.8135, 0.6439, 0.6456], ["Al", 0.1618, 0.1322, 0.7907], ["Zr", 0.7292, 0.1295, 0.785], ["O", 0.7465, 0.6992, 0.8205], ["O", 0.1487, 0.8178, 0.6452], ["Zr", 0.6036, 0.7864, 0.8308], ["Al", 0.4997, 0.1557, 0.6608], ["O", 0.8777, 0.1606, 0.8647], ["Al", 0.3707, 0.98, 0.7154], ["O", 0.3608, 0.1469, 0.965], ["O", 0.6513, 0.3223, 0.6458], ["O", 0.178, 0.834, 0.9634], ["O", 0.5523, 0.4456, 0.7913], ["O", 0.3777, 0.3411, 0.7506], ["O", 0.3641, 0.3709, 0.9083], ["Al", 0.1675, 0.661, 0.9376], ["O", 0.3582, 0.0805, 0.7477], ["Zr", 0.6808, 0.2103, 0.8653], ["O", 0.1061, 0.1001, 0.7538], ["Zr", 0.0011, 0.3322, 0.9312], ["O", 0.4982, 0.5004, 0.6452], ["N", 0.041, 0.9715, 0.8798], ["O", 0.1927, 0.2515, 0.7062], ["Zr", 0.4874, 0.8115, 0.6722], ["N", 0.9927, 0.9906, 0.6458], ["O", 0.4848, 0.9742, 0.9637], ["Al", 0.2638, 0.1678, 0.7302], ["O", 0.0953, 0.8074, 0.7554], ["O", 0.0164, 0.7198, 0.8348], ["O", 0.6794, 0.5522, 0.9137], ["O", 0.261, 0.046, 0.8028], ["O", 0.6657, 0.8463, 0.6439], ["Zr", 0.7403, 0.1841, 0.7157], ["O", 0.9388, 0.962, 0.7042], ["Al", 0.3762, 0.001, 0.8249], ["Zr", 0.9428, 0.8556, 0.8382], ["O", 0.205, 0.2708, 0.8607], ["O", 0.19, 0.5114, 0.9171], ["O", 0.8155, 0.8556, 0.918], ["O", 0.3662, 0.6133, 0.7611], ["O", 0.9893, 0.9854, 0.9631], ["Al", 0.9953, 0.1265, 0.7264], ["O", 0.0027, 0.5031, 0.6437], ["O", 0.4986, 0.5217, 0.9629], ["O", 0.1209, 0.4722, 0.8408], ["O", 0.8785, 0.2789, 0.8137], ["N", 0.6107, 0.9026, 0.7956], ["Zr", 0.1337, 0.6441, 0.6735], ["O", 0.8538, 0.127, 0.7516], ["O", 0.8196, 0.6728, 0.9618], ["O", 0.3179, 0.6715, 0.6431], ["O", 0.2381, 0.0218, 0.9188], ["O", 0.1848, 0.3553, 0.9614], ["O", 0.8473, 0.3563, 0.9073], ["Al", 0.429, 0.7875, 0.7799], ["Zr", 0.9614, 0.5179, 0.8222], ["Al", 0.379, 0.4597, 0.7813], ["O", 0.1221, 0.5713, 0.7194], ["Al", 0.4096, 0.8849, 0.8817], ["O", 0.4903, 0.6685, 0.9218], ["Zr", 0.3303, 0.5317, 0.855], ["Al", 0.4816, 0.8092, 0.9438], ["O", 0.8095, 0.3855, 0.7], ["Zr", 0.7333, 0.4977, 0.6802], ["Al", 0.5343, 0.431, 0.8912]]}, "definitions": "The barrier for holes is the channel's valence edge less the insulator's, and that for electrons is the insulator's conduction edge less the channel's. By our own rule, the glass's valence edge passes over one filled level for every 20 anions, which in oxides usually puts it 0.2 to 0.7 eV under the highest, and with nitrogen can put it further. Its conduction edge passes over up to as many empty levels that are spread over fewer than ten atoms.", "run_times": ["r²SCAN and HSE06 on the channel's crystal (8 atoms): 8 s on 16 vCPUs (Intel Xeon).", "melt, quench and vibrations of the glass with PET-MAD, 6 runs (112 atoms): 887 to 1,583 s each on 4 vCPUs (AMD EPYC, Intel Xeon).", "r²SCAN relaxation of the glass in the DFT code, 6 runs (112 atoms): 114 to 957 s each on 16 vCPUs (AMD EPYC).", "levels of the glass in the DFT code, once with HSE06 and twice with dielectric-dependent PBE0, 6 runs (112 atoms): 192 to 459 s each on 16 vCPUs (AMD EPYC, Intel Xeon).", "melt and quench of the insulator on the channel with PET-MAD, 10 runs (286 atoms): 1,195 to 3,772 s each on 16 vCPUs (AMD EPYC).", "r²SCAN relaxation of the stack in the DFT code, 10 runs (382 atoms): 178 to 679 s each on 16 vCPUs (AMD EPYC, Intel Xeon)."]}